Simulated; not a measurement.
{"formula": "Fe3Al5O12", "space_group": "C2/m", "property": "altermagnetism and spin splitting", "method": {"name": "r²SCAN+U (U = 2.5 eV on Fe)", "program": "dft", "known_error": "Its classing of a given order agreed with a second analysis for all 137 antiferromagnets in our tests, so it is as sure as the calculated order and structure."}, "notes": ["The remaining notes are on the crystal's structure and ground state.", "In our tests on oxides, the gap in r²SCAN with a U missed measured ones by 0.5 eV on average, and was about as often too wide as too narrow.", "r²SCAN+U can choose the wrong magnetic order, or give one to a crystal that really has none."], "structure": {"cell": {"a": 9.913, "b": 5.716, "c": 13.953, "beta": 90.22}, "sites": [["Fe", "4i", 0.0046, 0, 0.1208], ["Fe", "4i", 0.3294, 0, 0.2063], ["Fe", "4i", 0.3338, 0, 0.4537], ["Al", "4e", 0.25, 0.25, 0], ["Al", "4i", 0.1649, 0, 0.6643], ["Al", "4i", 0.3403, 0, 0.8385], ["Al", "8j", 0.0818, 0.2465, 0.336], ["O", "4i", 0.0005, 0, 0.7401], ["O", "4i", 0.1617, 0, 0.4002], ["O", "4i", 0.1817, 0, 0.9209], ["O", "4i", 0.322, 0, 0.0756], ["O", "4i", 0.3342, 0, 0.595], ["O", "4i", 0.4834, 0, 0.7488], ["O", "8j", 0.0806, 0.2422, 0.5998], ["O", "8j", 0.1026, 0.259, 0.0848], ["O", "8j", 0.2402, 0.2803, 0.2529]], "relaxed_in": "r²SCAN+U (U = 2.5 eV on Fe)", "starting_structure": "a calculated one from the Alexandria database"}, "values": {"is_altermagnet": false, "largest_spin_moment_within_a_sphere_μB": 3.77}, "ground_state": {"method": "r²SCAN+U", "program": "dft", "energy_above_hull_meV_per_atom": 62, "magnetic_order": "antiferromagnetic"}, "notes_on_the_results": {"notes": ["In the calculated order, spins are parallel out to 3.53 Å, and opposed in all of the Fe3–Fe3 pairs at 3.55 Å and in all of the Fe1–Fe2 pairs at 3.55 Å. An element's sites are numbered as they come in the structure. The real crystal's pattern can be another.", "It isn't an altermagnet, since a translation takes one spin's atoms to the other's, which makes the two spins' bands the same at every k-point. None of the orders that were searched is one."]}}